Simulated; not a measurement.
{"formula": "EuAl2Si2", "space_group": "P-3m1", "property": "optical response and colour of a metal", "method": {"name": "r²SCAN", "program": "dft", "known_error": "In our tests on 21 metals, its reflectance near 633 nm missed the measured one by 4 percentage points in the median, but by 19 to 28 in copper, TiN and AuAl₂, and in an earlier test by 38 in VN."}, "notes": ["The spectrum is that of independent particles, without local fields or spin–orbit coupling. The free electrons' damping isn't calculated, but taken as 0.1 eV. The transitions between bands are smeared by 0.1 eV, and their lifetimes, which would smooth peaks and dips, are left out.", "A reflectance is a flat surface's at normal incidence, and the colour is that of its mirror reflection in daylight. They and ε are means over polarisations. The film is free-standing and has that mean ε, and the sunlight is AM1.5G. The sphere is far smaller than the wavelength, and a value for a range is a mean over photon energy.", "These are the figures of the magnetic order that is given, and can change much with that order. The plasma energy and colour can be far off if the moments are false. r²SCAN misplaces the f levels of Eu, so the transitions from or to them are unreliable.", "The lowest plasmon is taken as the first energy at which ε₁ rises through zero with an ε₂ under 2, or under 5 if that zero is sharp. The strongest peak of energy loss can lie far higher. Over 8 eV ε₁ often grazes zero, so the plasmon can be many eV wide, and another zero could have counted. Its energy hasn't been tested against measurement.", "The remaining notes are on the crystal's structure and ground state.", "r²SCAN puts Eu's filled 4f levels too high, which narrows the gap of a compound of divalent Eu or closes it, and its volume can be 5% too small.", "r²SCAN can choose the wrong magnetic order in a metal."], "caution": "The crystal's structure or ground state is in some doubt; see the notes after the results.", "structure": {"cell": {"a": 4.178, "c": 7.094}, "sites": [["Eu", "1a", 0, 0, 0], ["Al", "2d", "1/3", "2/3", 0.3693], ["Si", "2d", "1/3", "2/3", 0.7317]], "relaxed_in": "r²SCAN", "starting_structure": "a measured one from the Crystallography Open Database"}, "values": {"unscreened_plasma_energy_of_free_electrons_eV": 2.48, "least_unscreened_plasma_energy_over_polarisations_eV": 1.56, "polarisation_of_plasmon_and_onset": "across c", "lowest_plasmon_eV": 14.6, "interband_onset_eV": null, "reflectance_percent": {"450 nm": 48, "550 nm": 41, "633 nm": 39, "650 nm": 39}, "permittivity_at_633_nm": {"ε1": 12, "ε2": 10}, "interband_ε2": {"0.5 eV": 16, "0.75 eV": 8.8, "1 eV": 10, "1.25 eV": 9.9, "1.5 eV": 11, "2 eV": 10, "3 eV": 22, "5 eV": 12}, "colour_CIELAB": {"L*": 70, "a*": 0, "b*": -7, "C*": 7}, "sunlight_absorbed_by_an_opaque_piece_percent": 58, "daylight_through_a_10_nm_film_percent": 32, "width_of_hyperbolic_range_eV": 0.0, "absorption_of_a_small_sphere_in_water_um2_per_um3": {"400 to 700 nm": 7.5, "700 to 1350 nm": 4.7}, "mean_interband_ε2_from_800_to_2500_nm": 10}, "ground_state": {"method": "r²SCAN", "program": "dft", "energy_above_hull_meV_per_atom": 0, "magnetic_order": "ferromagnetic", "kind_of_order_is_decided_in_this_method": false}, "notes_on_the_results": {"notes": ["The free electrons' plasma energy is 2.48 eV (2.8 across c and 1.6 along c). The plasmon is given for light polarised across c, where the crystal conducts best. That polarisation's ε₁ first rises through zero at 0.79 eV, but with an ε₂ of 11 that is too damped to count as a plasmon. The lowest zero that is sharp, or has little loss, is the plasmon at 14.60 eV.", "Up to 8 eV, the mean ε₂ of the transitions between bands has a local peak of 22 at 3.0 eV. For light polarised across c, the ε₂ of the transitions between bands is already over 1 at 0.3 eV, the lowest energy that is looked at, so no onset is given. A clear window, in which it stays under 1 just above the plasmon, is looked for only where the plasmon lies under 5 eV.", "At 633 nm, depending on the polarisation, it reflects 36% across c and 44% along c, a contrast of 8 points.", "Between 0.5 and 5 eV, a small sphere of it in water absorbs with its most prominent peak at 0.77 eV, where its cross-section for each volume is 5.1 μm² per μm³ and ε is −0.97 + 11i for the polarisation that absorbs most. By 5 eV that cross-section has risen further, to 36. The sphere's plasmon needs ε₁ near −3.5 and a small ε₂.", "From 3.87 eV to 4.53 eV, ε₁ is negative for one polarisation and positive for another, and that is the widest of several such stretches. But to count as hyperbolic it has to be larger in size than ε₂ in both, and no such range is 0.05 eV wide. Within that stretch it comes nearest at 4.26 eV, where ε is −3.6 + 17i across c and 4.0 + 20i along c.", "The remaining notes are on the crystal's structure and ground state.", "Learned potentials relaxed some other structures of this formula and put them higher, and DFT didn't calculate them, so one may still be lower.", "The magnetic order is undecided, since the lowest states are too close to rank with confidence."]}, "run_times": {"this_property": ["r²SCAN single point with independent-particle optics (5 atoms, 1,176 k-points, 44 empty bands, spin-polarised): 31 min on 4 vCPUs (AMD EPYC)."]}}